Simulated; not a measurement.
{"formula": "TiTa2Se2S4", "space_group": "P3m1", "property": "electric field gradients and quadrupole couplings", "method": {"name": "r²SCAN+rVV10", "program": "dft", "known_error": "In our tests on 74 crystals, none a known magnet or with a U, 83 quadrupole couplings lay typically 10% from the measured ones, but small ones can be far off, and in four salts with nearly degenerate d orbitals Fe's Mössbauer splittings were mostly 1.6 to 3 times too large."}, "notes": ["The gradients are for atoms at rest. Vzz is the tensor's principal value of largest size. A coupling is the size of eQVzz/h, for the isotope's tabulated quadrupole moment Q (Stone, IAEA, INDC(NDS)-0833, 2021). A site's number counts its element's sites in the structure's order.", "Spin–orbit coupling is left out, which can move the gradients at and beside Ta. In our tests it moved some heavy elements' by next to nothing, and Bi's in Bi₂Se₃ by over half.", "The gradients are those of the magnetic state, whose order, uneven filling of the orbitals or slight distortion can give a site a gradient or an asymmetry that the structure's symmetry forbids. Where it makes a site's atoms differ, the largest is given. An NQR line leaves out the hyperfine field of that order, which would split it.", "The remaining notes are on the crystal's structure and ground state.", "The magnetic orders were compared without spin–orbit coupling, which is strong on Ta, and can change which is lowest."], "caution": "The crystal's structure or ground state is in some doubt; see the notes after the results.", "structure": {"cell": {"a": 3.37, "c": 19.287}, "sites": [["Ti", "1a", 0, 0, 0], ["Ta", "1a", 0, 0, 0.3532], ["Ta", "1b", "1/3", "2/3", 0.6715], ["Se", "1b", "1/3", "2/3", 0.0844], ["Se", "1b", "1/3", "2/3", 0.9155], ["S", "1a", 0, 0, 0.5916], ["S", "1a", 0, 0, 0.7516], ["S", "1b", "1/3", "2/3", 0.2732], ["S", "1b", "1/3", "2/3", 0.4332]], "relaxed_in": "r²SCAN+rVV10", "starting_structure": "a calculated one from the Alexandria database"}, "values": {"sites": {"Ti": {"Vzz_1e21_V_per_m2": -5.33, "asymmetry": 0.0, "Vzz_axis": "along c", "isotope": "49Ti", "quadrupole_coupling_size_MHz": 31.8, "highest_NQR_line_MHz": 6.82}, "Ta1": {"Vzz_1e21_V_per_m2": -15.9, "asymmetry": 0.0, "isotope": "181Ta", "quadrupole_coupling_size_MHz": 1222, "highest_NQR_line_MHz": 262}, "Ta2": {"Vzz_1e21_V_per_m2": -16.0, "asymmetry": 0.0, "isotope": "181Ta", "quadrupole_coupling_size_MHz": 1230, "highest_NQR_line_MHz": 263}, "Se1": {"Vzz_1e21_V_per_m2": -6.73, "asymmetry": 0.0}, "Se2": {"Vzz_1e21_V_per_m2": -6.82, "asymmetry": 0.0}, "S1": {"Vzz_1e21_V_per_m2": -3.97, "asymmetry": 0.0, "isotope": "33S", "quadrupole_coupling_size_MHz": 6.67, "highest_NQR_line_MHz": 3.33}, "S2": {"Vzz_1e21_V_per_m2": -3.94, "asymmetry": 0.0, "isotope": "33S", "quadrupole_coupling_size_MHz": 6.61, "highest_NQR_line_MHz": 3.3}, "S3": {"Vzz_1e21_V_per_m2": -4.01, "asymmetry": 0.0, "isotope": "33S", "quadrupole_coupling_size_MHz": 6.73, "highest_NQR_line_MHz": 3.36}, "S4": {"Vzz_1e21_V_per_m2": -4.0, "asymmetry": 0.0, "isotope": "33S", "quadrupole_coupling_size_MHz": 6.71, "highest_NQR_line_MHz": 3.36}}}, "ground_state": {"method": "r²SCAN+rVV10", "program": "dft", "energy_above_hull_meV_per_atom": 67, "magnetic_order": "ferromagnetic", "kind_of_order_is_decided_in_this_method": false}, "notes_on_the_results": {"notes": ["At Ta1, Ta2, Se1, Se2, S1, S2, S3 and S4, a coarser mesh of k-points may change the gradient by up to a quarter, or by 0.04 × 10²¹ V/m² where it is small.", "The remaining notes are on the crystal's structure and ground state.", "The magnetic order is undecided, since the lowest states are too close to rank with confidence. DFT often gives a metal weak moments that the real one lacks, so this one's may not be real."]}, "run_times": {"this_property": ["r²SCAN+rVV10 single point with electric field gradients, 2 runs (9 atoms, spin-polarised): 1.9 min (1,444 k-points) and 2.0 min (2,304 k-points) on 16 vCPUs (AMD EPYC)."]}}